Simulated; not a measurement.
{"formula": "K2Mg5In3", "space_group": "I4/mmm", "property": "electric field gradients and quadrupole couplings", "method": {"name": "r²SCAN", "program": "dft", "known_error": "In our tests on 74 crystals, 83 quadrupole couplings of various elements lay typically 10% from the measured ones, and within 25% four times in five, though small ones can be far off."}, "notes": ["Spin–orbit coupling is left out, which can move the gradients at and beside In. In our tests it moved some heavy elements' by next to nothing, and Bi's in Bi₂Se₃ by over half."], "caution": "Some of these results are doubtful; see the notes after them.", "values": {"sites": null}, "structure": {"cell": {"a": 4.721, "c": 25.989}, "sites": [["K", "4e", 0, 0, 0.3002], ["Mg", "2a", 0, 0, 0], ["Mg", "8g", 0, 0.5, 0.0777], ["In", "2b", 0, 0, 0.5], ["In", "4e", 0, 0, 0.1474]], "relaxed_in": "r²SCAN", "starting_structure": "a calculated one, made by putting other elements into a structure from the Materials Project or the Crystallography Open Database and relaxing it with the learned potential PET-OMat"}, "ground_state": {"method": "r²SCAN", "program": "dft", "energy_above_hull_meV_per_atom": 8, "magnetic_order": "none"}, "notes_on_the_results": {"notes": ["The gradients are for atoms at rest. Vzz is the tensor's principal value of largest size, in 10²¹ V/m², and η its asymmetry. C_Q is the size of eQVzz/h, for ¹¹⁵In, which has spin 9/2 and Q = +772 mb (Stone, IAEA, INDC(NDS)-0833, 2021). A site's number counts its element's sites in the structure's order. None is given as a value, since a gradient at In didn't settle.", "The gradient at In1 didn't settle, since its Vzz of about −0.59 changes by 0.40 on a coarser mesh of k-points.", "At In2, Vzz = −2.99 along c and η = 0, so ¹¹⁵In has C_Q = 55.8 MHz and its highest NQR line at 9.31 MHz.", "By Löwdin's projections, In2's p orbital along the axis of Vzz holds 1.15 electrons, and the two across it 0.98 each on average. These counts move charge from anions to cations, so they compare only between sites with like neighbours, and to about 0.03 electron. In our tests an imbalance of under 0.2 electron followed the gradient poorly.", "Vzz at other sites: K +0.27, Mg1 −0.05, Mg2 −0.67.", "At another element's site that isn't called unsure, a coarser mesh of k-points may change the gradient by up to a quarter, or by 0.04 × 10²¹ V/m² where it is small."]}, "run_times": {"this_property": ["r²SCAN single point with electric field gradients, 2 runs (10 atoms): 7 s (675 k-points) and 18 s (1,600 k-points) on 16 vCPUs (Intel Xeon).", "r²SCAN single point (10 atoms, 324 k-points): 36 s on 4 vCPUs (Intel Xeon).", "Together these used 9.1 vCPU-minutes."]}}